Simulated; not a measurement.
{"material": "amorphous Be₀.₉Ca₀.₁O₁ on 4H-SiC", "family": "amorphous insulators on GaN and silicon carbide", "design": {"channel": "4H-SiC", "host": "Be", "guest": "Ca", "share": 0.1, "nitrogen": 0}, "what": "one periodic stack of amorphous Be₀.₉Ca₀.₁O₁ and 4H-SiC(0001), with two interfaces", "formula": "Be62Ca7C120H24O81Si120", "method": "Quenched from the melt with the learned potential PET-MAD, and partly relaxed in r²SCAN with the channel's inner planes held. The barriers use this stack's line-up, HSE06 edges for the channel, and dielectric-dependent PBE0 edges for the vibrating glass. The channel is two mirrored halves, whose backs are capped with hydrogen and face each other across a gap.", "check_against_measurements": {"summary": "Barriers for holes were compared with 18 photoemission values from three groups, mostly of simple oxides on GaN. A change of insulator within one group's values was 0.63 eV off, against 1.03 eV for predicting no change, but among the metal oxides alone it was hardly better than predicting no change. Barriers for electrons failed the same check (1.6 eV off, no better than no change), and oxynitrides, the interface's own dipole and the other properties are unchecked.", "properties": {"barrier for holes": {"bar": "missed, with an error in a change of 0.63 eV, where 0.5 was allowed and predicting no change gives 1.03", "least_change_taken_as_resolved": "0.65 eV"}}, "failed": {"barrier for electrons": "an error in a change of 1.63 eV, against a bar of 0.50 and 1.60 for predicting no change"}}, "known_limit": "Against 12 measured cases on GaN and SiC, ten of this method's conduction edges were within about 0.8 eV, as often high as low. MgO's was about 3 eV too low, and that of an oxide of Al and Ti 1.5 eV too high. So a change in the barrier for electrons between insulators was no better than predicting none.", "caveats": ["By our own rule, a cell is partly crystallised if its cations' strongest Bragg peak is over half a perfect crystal's. Glassy ones have 0.15 to 0.4 of it, and some lie between.", "The hybrid's gaps of these glasses can miss those of real films by about 2 eV either way. Silica's is 9.9 eV against a measured 8.9 (Afanas'ev and Stesmans, 2000), and MgO's barriers on GaN are 2.3 eV for holes and 0.1 for electrons, against a measured 1.2 and 2.8 (Supardan and colleagues, 2019)."], "quench_ps": 14.7, "partly_crystallised": false, "strongest_bragg_peak_of_the_cations": 0.175, "barriers_ev": {"electrons": 1.613, "holes": 2.982}, "r2scan_gap_at_one_k_point_ev": 2.691, "largest_force_left_ev_angstrom": 0.086, "structure_from_learned_potential": {"lattice_angstrom": [[9.228, 5.328, 0.0], [-9.228, 5.328, 0.0], [0.0, 0.0, 44.576]], "sites_fractional": [["Si", 0.0079, 0.5026, 0.6152], ["Si", 0.1643, 0.8396, 0.6136], ["Si", 0.9981, 0.0093, 0.6155], ["Si", 0.1691, 0.3366, 0.6141], ["Si", 0.3349, 0.6684, 0.6133], ["Si", 0.3348, 0.1734, 0.6138], ["Si", 0.5044, 0.5, 0.6138], ["Si", 0.6604, 0.8255, 0.6154], ["Si", 0.5013, 0.999, 0.615], ["Si", 0.6653, 0.3348, 0.6155], ["Si", 0.8358, 0.6711, 0.6141], ["Si", 0.8306, 0.1688, 0.616], ["C", 0.1688, 0.6721, 0.6005], ["C", 0.3347, 0.004, 0.6013], ["C", 0.1661, 0.1689, 0.6003], ["C", 0.3362, 0.5013, 0.6002], ["C", 0.5007, 0.8329, 0.6001], ["C", 0.5021, 0.3348, 0.5996], ["C", 0.6684, 0.6665, 0.5998], ["C", 0.8274, 0.9986, 0.6022], ["C", 0.6667, 0.1693, 0.6012], ["C", 0.8373, 0.5021, 0.6024], ["C", 0.9983, 0.8402, 0.6005], ["C", 0.0004, 0.3331, 0.6008], ["Si", 0.1669, 0.6676, 0.5582], ["Si", 0.3338, 0.0008, 0.5585], ["Si", 0.1663, 0.1668, 0.5581], ["Si", 0.3339, 0.5, 0.558], ["Si", 0.5004, 0.8332, 0.5581], ["Si", 0.5005, 0.3335, 0.5578], ["Si", 0.6669, 0.6667, 0.5579], ["Si", 0.8319, 0.9994, 0.5589], ["Si", 0.6668, 0.1673, 0.5587], ["Si", 0.834, 0.5001, 0.5589], ["Si", 0.9993, 0.8349, 0.5582], ["Si", 0.9997, 0.333, 0.5585], ["C", 0.1667, 0.5, 0.5443], ["C", 0.3333, 0.8333, 0.5443], ["C", 0.1667, 1.0, 0.5443], ["C", 0.3333, 0.3333, 0.5443], ["C", 0.5, 0.6667, 0.5443], ["C", 0.5, 0.1667, 0.5443], ["C", 0.6667, 0.5, 0.5443], ["C", 0.8333, 0.8333, 0.5443], ["C", 0.6667, 1.0, 0.5443], ["C", 0.8333, 0.3333, 0.5443], ["C", 0.0, 0.6667, 0.5443], ["C", 0.0, 0.1667, 0.5443], ["Si", 0.1667, 0.5, 0.5018], ["Si", 0.3333, 0.8333, 0.5018], ["Si", 0.1667, 1.0, 0.5018], ["Si", 0.3333, 0.3333, 0.5018], ["Si", 0.5, 0.6667, 0.5018], ["Si", 0.5, 0.1667, 0.5018], ["Si", 0.6667, 0.5, 0.5018], ["Si", 0.8333, 0.8333, 0.5018], ["Si", 0.6667, 1.0, 0.5018], ["Si", 0.8333, 0.3333, 0.5018], ["Si", 0.0, 0.6667, 0.5018], ["Si", 0.0, 0.1667, 0.5018], ["C", 0.1667, 0.6667, 0.4877], ["C", 0.3333, 0.0, 0.4877], ["C", 0.1667, 0.1667, 0.4877], ["C", 0.3333, 0.5, 0.4877], ["C", 0.5, 0.8333, 0.4877], ["C", 0.5, 0.3333, 0.4877], ["C", 0.6667, 0.6667, 0.4877], ["C", 0.8333, 0.0, 0.4877], ["C", 0.6667, 0.1667, 0.4877], ["C", 0.8333, 0.5, 0.4877], ["C", 0.0, 0.8333, 0.4877], ["C", 0.0, 0.3333, 0.4877], ["Si", 0.1667, 0.6667, 0.4453], ["Si", 0.3333, 0.0, 0.4453], ["Si", 0.1667, 0.1667, 0.4453], ["Si", 0.3333, 0.5, 0.4453], ["Si", 0.5, 0.8333, 0.4453], ["Si", 0.5, 0.3333, 0.4453], ["Si", 0.6667, 0.6667, 0.4453], ["Si", 0.8333, 0.0, 0.4453], ["Si", 0.6667, 0.1667, 0.4453], ["Si", 0.8333, 0.5, 0.4453], ["Si", 0.0, 0.8333, 0.4453], ["Si", 0.0, 0.3333, 0.4453], ["C", 1.0, 0.5, 0.4313], ["C", 0.1667, 0.8333, 0.4313], ["C", 0.0, 0.0, 0.4313], ["C", 0.1667, 0.3333, 0.4313], ["C", 0.3333, 0.6667, 0.4313], ["C", 0.3333, 0.1667, 0.4313], ["C", 0.5, 0.5, 0.4313], ["C", 0.6667, 0.8333, 0.4313], ["C", 0.5, 1.0, 0.4313], ["C", 0.6667, 0.3333, 0.4313], ["C", 0.8333, 0.6667, 0.4313], ["C", 0.8333, 0.1667, 0.4313], ["Si", 1.0, 0.5, 0.3888], ["Si", 0.1667, 0.8333, 0.3888], ["Si", 0.0, 0.0, 0.3888], ["Si", 0.1667, 0.3333, 0.3888], ["Si", 0.3333, 0.6667, 0.3888], ["Si", 0.3333, 0.1667, 0.3888], ["Si", 0.5, 0.5, 0.3888], ["Si", 0.6667, 0.8333, 0.3888], ["Si", 0.5, 1.0, 0.3888], ["Si", 0.6667, 0.3333, 0.3888], ["Si", 0.8333, 0.6667, 0.3888], ["Si", 0.8333, 0.1667, 0.3888], ["C", 0.1667, 0.6667, 0.3747], ["C", 0.3333, 0.0, 0.3747], ["C", 0.1667, 0.1667, 0.3747], ["C", 0.3333, 0.5, 0.3747], ["C", 0.5, 0.8333, 0.3747], ["C", 0.5, 0.3333, 0.3747], ["C", 0.6667, 0.6667, 0.3747], ["C", 0.8333, 0.0, 0.3747], ["C", 0.6667, 0.1667, 0.3747], ["C", 0.8333, 0.5, 0.3747], ["C", 0.0, 0.8333, 0.3747], ["C", 0.0, 0.3333, 0.3747], ["H", 0.1667, 0.6667, 0.3507], ["H", 0.3333, 0.0, 0.3507], ["H", 0.1667, 0.1667, 0.3507], ["H", 0.3333, 0.5, 0.3507], ["H", 0.5, 0.8333, 0.3507], ["H", 0.5, 0.3333, 0.3507], ["H", 0.6667, 0.6667, 0.3507], ["H", 0.8333, 0.0, 0.3507], ["H", 0.6667, 0.1667, 0.3507], ["H", 0.8333, 0.5, 0.3507], ["H", 0.0, 0.8333, 0.3507], ["H", 0.0, 0.3333, 0.3507], ["Si", 0.9975, 0.5033, 0.9989], ["Si", 0.1669, 0.8371, 0.998], ["Si", 0.9992, 0.0056, 0.9983], ["Si", 0.1703, 0.3365, 0.9995], ["Si", 0.3326, 0.6704, 0.0001], ["Si", 0.3344, 0.1699, 0.0005], ["Si", 0.4989, 0.502, 0.001], ["Si", 0.6628, 0.8355, 0.0], ["Si", 0.5013, 0.0071, 0.001], ["Si", 0.6655, 0.3352, 0.9997], ["Si", 0.8291, 0.6638, 0.0003], ["Si", 0.8328, 0.1672, 0.9999], ["C", 0.1651, 0.6688, 0.0132], ["C", 0.3322, 0.0017, 0.0142], ["C", 0.1663, 0.1681, 0.0139], ["C", 0.3337, 0.5037, 0.0143], ["C", 0.4985, 0.8373, 0.0144], ["C", 0.5003, 0.3366, 0.0146], ["C", 0.6655, 0.6691, 0.0139], ["C", 0.8319, 0.0007, 0.0137], ["C", 0.6696, 0.1711, 0.0147], ["C", 0.8319, 0.5004, 0.0144], ["C", 0.9977, 0.8352, 0.012], ["C", 0.0007, 0.3355, 0.0124], ["Si", 0.1664, 0.6673, 0.056], ["Si", 0.3329, 0.9998, 0.0564], ["Si", 0.1665, 0.1667, 0.0562], ["Si", 0.3334, 0.5005, 0.0566], ["Si", 0.4996, 0.8341, 0.0566], ["Si", 0.5001, 0.3339, 0.0566], ["Si", 0.6665, 0.6671, 0.0565], ["Si", 0.8331, 1.0, 0.0563], ["Si", 0.6675, 0.1677, 0.0567], ["Si", 0.833, 0.4997, 0.0565], ["Si", 0.9998, 0.8339, 0.0556], ["Si", 0.9999, 0.3337, 0.0558], ["C", 0.1667, 0.5, 0.0705], ["C", 0.3333, 0.8333, 0.0705], ["C", 0.1667, 1.0, 0.0705], ["C", 0.3333, 0.3333, 0.0705], ["C", 0.5, 0.6667, 0.0705], ["C", 0.5, 0.1667, 0.0705], ["C", 0.6667, 0.5, 0.0705], ["C", 0.8333, 0.8333, 0.0705], ["C", 0.6667, 1.0, 0.0705], ["C", 0.8333, 0.3333, 0.0705], ["C", 0.0, 0.6667, 0.0705], ["C", 0.0, 0.1667, 0.0705], ["Si", 0.1667, 0.5, 0.113], ["Si", 0.3333, 0.8333, 0.113], ["Si", 0.1667, 1.0, 0.113], ["Si", 0.3333, 0.3333, 0.113], ["Si", 0.5, 0.6667, 0.113], ["Si", 0.5, 0.1667, 0.113], ["Si", 0.6667, 0.5, 0.113], ["Si", 0.8333, 0.8333, 0.113], ["Si", 0.6667, 1.0, 0.113], ["Si", 0.8333, 0.3333, 0.113], ["Si", 0.0, 0.6667, 0.113], ["Si", 0.0, 0.1667, 0.113], ["C", 0.1667, 0.6667, 0.1271], ["C", 0.3333, 0.0, 0.1271], ["C", 0.1667, 0.1667, 0.1271], ["C", 0.3333, 0.5, 0.1271], ["C", 0.5, 0.8333, 0.1271], ["C", 0.5, 0.3333, 0.1271], ["C", 0.6667, 0.6667, 0.1271], ["C", 0.8333, 0.0, 0.1271], ["C", 0.6667, 0.1667, 0.1271], ["C", 0.8333, 0.5, 0.1271], ["C", 0.0, 0.8333, 0.1271], ["C", 0.0, 0.3333, 0.1271], ["Si", 0.1667, 0.6667, 0.1695], ["Si", 0.3333, 0.0, 0.1695], ["Si", 0.1667, 0.1667, 0.1695], ["Si", 0.3333, 0.5, 0.1695], ["Si", 0.5, 0.8333, 0.1695], ["Si", 0.5, 0.3333, 0.1695], ["Si", 0.6667, 0.6667, 0.1695], ["Si", 0.8333, 0.0, 0.1695], ["Si", 0.6667, 0.1667, 0.1695], ["Si", 0.8333, 0.5, 0.1695], ["Si", 0.0, 0.8333, 0.1695], ["Si", 0.0, 0.3333, 0.1695], ["C", 1.0, 0.5, 0.1835], ["C", 0.1667, 0.8333, 0.1835], ["C", 0.0, 0.0, 0.1835], ["C", 0.1667, 0.3333, 0.1835], ["C", 0.3333, 0.6667, 0.1835], ["C", 0.3333, 0.1667, 0.1835], ["C", 0.5, 0.5, 0.1835], ["C", 0.6667, 0.8333, 0.1835], ["C", 0.5, 1.0, 0.1835], ["C", 0.6667, 0.3333, 0.1835], ["C", 0.8333, 0.6667, 0.1835], ["C", 0.8333, 0.1667, 0.1835], ["Si", 1.0, 0.5, 0.2259], ["Si", 0.1667, 0.8333, 0.2259], ["Si", 0.0, 0.0, 0.2259], ["Si", 0.1667, 0.3333, 0.2259], ["Si", 0.3333, 0.6667, 0.2259], ["Si", 0.3333, 0.1667, 0.2259], ["Si", 0.5, 0.5, 0.2259], ["Si", 0.6667, 0.8333, 0.2259], ["Si", 0.5, 1.0, 0.2259], ["Si", 0.6667, 0.3333, 0.2259], ["Si", 0.8333, 0.6667, 0.2259], ["Si", 0.8333, 0.1667, 0.2259], ["C", 0.1667, 0.6667, 0.2401], ["C", 0.3333, 0.0, 0.2401], ["C", 0.1667, 0.1667, 0.2401], ["C", 0.3333, 0.5, 0.2401], ["C", 0.5, 0.8333, 0.2401], ["C", 0.5, 0.3333, 0.2401], ["C", 0.6667, 0.6667, 0.2401], ["C", 0.8333, 0.0, 0.2401], ["C", 0.6667, 0.1667, 0.2401], ["C", 0.8333, 0.5, 0.2401], ["C", 0.0, 0.8333, 0.2401], ["C", 0.0, 0.3333, 0.2401], ["H", 0.1667, 0.6667, 0.2641], ["H", 0.3333, 0.0, 0.2641], ["H", 0.1667, 0.1667, 0.2641], ["H", 0.3333, 0.5, 0.2641], ["H", 0.5, 0.8333, 0.2641], ["H", 0.5, 0.3333, 0.2641], ["H", 0.6667, 0.6667, 0.2641], ["H", 0.8333, 0.0, 0.2641], ["H", 0.6667, 0.1667, 0.2641], ["H", 0.8333, 0.5, 0.2641], ["H", 0.0, 0.8333, 0.2641], ["H", 0.0, 0.3333, 0.2641], ["O", 0.4304, 0.1056, 0.7416], ["Be", 0.9486, 0.3266, 0.8301], ["Be", 0.3327, 0.4225, 0.9466], ["Be", 0.4803, 0.7204, 0.669], ["O", 0.1812, 0.3443, 0.6515], ["O", 0.8818, 0.0504, 0.7049], ["O", 0.6374, 0.0418, 0.9151], ["O", 0.5399, 0.5463, 0.7472], ["Be", 0.1849, 0.1961, 0.664], ["Be", 0.6567, 0.5826, 0.851], ["Ca", 0.0735, 0.9012, 0.8535], ["Be", 0.0448, 0.7619, 0.7226], ["O", 0.9446, 0.8122, 0.7818], ["Be", 0.3175, 0.6342, 0.7193], ["O", 0.0012, 0.0291, 0.9616], ["Be", 0.9734, 0.1859, 0.7876], ["O", 0.3645, 0.8028, 0.7388], ["Ca", 0.4758, 0.2538, 0.8224], ["O", 0.6289, 0.2312, 0.789], ["O", 0.9722, 0.4701, 0.8174], ["O", 0.4168, 0.4247, 0.795], ["Be", 0.5529, 0.128, 0.7615], ["Be", 0.6658, 0.0716, 0.9485], ["Be", 0.4932, 0.7438, 0.9487], ["Be", 0.2653, 0.7555, 0.8657], ["Be", 0.9476, 0.1222, 0.9443], ["O", 0.1657, 0.1534, 0.6978], ["O", 0.337, 0.9416, 0.6946], ["O", 0.6072, 0.1676, 0.6956], ["Be", 0.5012, 0.1935, 0.9506], ["Be", 0.5563, 0.111, 0.9006], ["Be", 0.6941, 0.1212, 0.793], ["O", 0.1677, 0.8434, 0.9617], ["Be", 0.6712, 0.6461, 0.665], ["Be", 0.3068, 0.2375, 0.7162], ["Ca", 0.1672, 0.6864, 0.928], ["Be", 0.1674, 0.4628, 0.8646], ["O", 0.2994, 0.1219, 0.8597], ["Be", 0.3744, 0.4548, 0.7582], ["Be", 0.5244, 0.8809, 0.7526], ["Be", 0.8616, 0.7078, 0.9095], ["O", 0.8353, 0.6848, 0.6513], ["O", 0.6431, 0.8284, 0.9633], ["Be", 0.8831, 0.0875, 0.6712], ["O", 0.6248, 0.9963, 0.8193], ["O", 0.7283, 0.8682, 0.8915], ["Be", 0.4128, 0.6261, 0.8483], ["Be", 0.1145, 0.6293, 0.8186], ["O", 0.3401, 0.444, 0.9132], ["Be", 0.54, 0.2288, 0.7185], ["Be", 0.3045, 0.6848, 0.7674], ["Be", 0.493, 0.3379, 0.6655], ["O", 0.3361, 0.2059, 0.6502], ["Be", 0.2015, 0.2059, 0.7746], ["Be", 0.4862, 0.033, 0.6806], ["O", 0.6352, 0.7814, 0.6522], ["Be", 0.5855, 0.4636, 0.7226], ["O", 0.8977, 0.4181, 0.7585], ["O", 0.0085, 0.3384, 0.8632], ["O", 0.6616, 0.8318, 0.7437], ["O", 0.3351, 0.6521, 0.6502], ["Be", 0.3565, 0.5867, 0.9033], ["O", 0.8633, 0.1955, 0.8075], ["O", 0.6767, 0.6284, 0.7008], ["Be", 0.2125, 0.8275, 0.6785], ["O", 0.6471, 0.3325, 0.6523], ["O", 0.826, 0.148, 0.9621], ["Ca", 0.0823, 0.3371, 0.7312], ["O", 0.6572, 0.7019, 0.7998], ["O", 0.1883, 0.3427, 0.9633], ["O", 0.135, 0.2916, 0.7922], ["O", 0.159, 0.6422, 0.7855], ["O", 0.352, 0.175, 0.9641], ["O", 0.0693, 0.6977, 0.6922], ["Be", 0.0264, 0.5309, 0.6863], ["O", 0.9249, 0.0672, 0.7633], ["Be", 0.3627, 0.0323, 0.8727], ["O", 0.9186, 0.5991, 0.9127], ["O", 0.2768, 0.2902, 0.7458], ["O", 0.4984, 0.5077, 0.9629], ["O", 0.1706, 0.5214, 0.6982], ["O", 0.8698, 0.4142, 0.6968], ["Be", 0.3244, 0.9354, 0.7304], ["O", 0.5015, 0.9782, 0.6502], ["O", 0.465, 0.3258, 0.7014], ["O", 0.5215, 0.0367, 0.9646], ["Be", 0.0065, 0.5025, 0.7826], ["O", 0.8275, 0.1696, 0.6528], ["O", 0.5367, 0.615, 0.8643], ["O", 0.2746, 0.8815, 0.8881], ["O", 0.4784, 0.1785, 0.916], ["O", 0.9612, 0.8485, 0.6991], ["O", 0.1489, 0.0533, 0.7864], ["Be", 0.836, 0.4556, 0.7285], ["O", 0.046, 0.5055, 0.6506], ["Be", 0.8504, 0.6578, 0.7697], ["Ca", 0.1853, 0.0135, 0.9299], ["O", 0.6633, 0.3762, 0.7356], ["Be", 0.9195, 0.1904, 0.8812], ["Be", 0.8845, 0.9534, 0.9007], ["Be", 0.7246, 0.3825, 0.771], ["Be", 0.6545, 0.5885, 0.9466], ["Be", 0.8777, 0.5474, 0.9457], ["O", 0.3427, 0.6761, 0.9631], ["Ca", 0.4594, 0.3511, 0.8894], ["Be", 0.1082, 0.9099, 0.7701], ["O", 0.4908, 0.7353, 0.9137], ["Ca", 0.8772, 0.5305, 0.8601], ["O", 0.7901, 0.0999, 0.8606], ["O", 0.4622, 0.6782, 0.7014], ["O", 0.2341, 0.5966, 0.8862], ["Be", 0.8037, 0.994, 0.738], ["O", 0.6273, 0.4267, 0.8531], ["Be", 0.4887, 0.8444, 0.8166], ["O", 0.8868, 0.6419, 0.7354], ["O", 0.9534, 0.121, 0.909], ["O", 0.653, 0.3273, 0.9631], ["Be", 0.8295, 0.7121, 0.7127], ["O", 0.403, 0.7674, 0.8444], ["Be", 0.5799, 0.6803, 0.7225], ["Be", 0.6205, 0.7026, 0.8941], ["Be", 0.0106, 0.0147, 0.6993], ["O", 0.9692, 0.8714, 0.9016], ["O", 0.2733, 0.4802, 0.8388], ["O", 0.1622, 0.8748, 0.7423], ["O", 0.5303, 0.0934, 0.8658], ["O", 0.1233, 0.7156, 0.8456], ["Be", 0.2749, 0.4054, 0.8099], ["Be", 0.6371, 0.0594, 0.8519], ["O", 0.0053, 0.0512, 0.6524], ["O", 0.5303, 0.4989, 0.6507], ["Be", 0.9656, 0.9712, 0.7885], ["O", 0.9862, 0.5161, 0.9625], ["Be", 0.1932, 0.5003, 0.6643], ["O", 0.6357, 0.0437, 0.7602], ["Be", 0.5913, 0.5423, 0.7848], ["Be", 0.6057, 0.7661, 0.7767], ["Be", 0.799, 0.7838, 0.8191], ["O", 0.7296, 0.5201, 0.7849], ["Be", 0.735, 0.2926, 0.6791], ["O", 0.8034, 0.631, 0.9633], ["Be", 0.9881, 0.7669, 0.6703], ["Be", 0.6171, 0.8971, 0.9051], ["O", 0.1394, 0.8455, 0.6497], ["O", 0.4686, 0.778, 0.7847], ["Be", 0.805, 0.0445, 0.8288], ["O", 0.6861, 0.6241, 0.9134], ["O", 0.8193, 0.702, 0.8456], ["O", 0.2905, 0.5422, 0.7507], ["O", 0.8838, 0.958, 0.8197]]}, "structure_after_r2scan": {"lattice_angstrom": [[9.228, 5.328, 0.0], [-9.228, 5.328, 0.0], [0.0, 0.0, 44.576]], "sites_fractional": [["Si", 0.007, 0.499, 0.6153], ["Si", 0.1635, 0.8361, 0.614], ["Si", 0.9963, 0.0054, 0.6156], ["Si", 0.1682, 0.333, 0.6142], ["Si", 0.3341, 0.665, 0.6136], ["Si", 0.3334, 0.1689, 0.614], ["Si", 0.5036, 0.4956, 0.6142], ["Si", 0.6589, 0.8211, 0.6158], ["Si", 0.4999, 0.9947, 0.6147], ["Si", 0.6637, 0.3297, 0.6156], ["Si", 0.8352, 0.6672, 0.6144], ["Si", 0.8292, 0.1659, 0.6162], ["C", 0.1681, 0.6692, 0.6007], ["C", 0.3335, 0.0005, 0.6014], ["C", 0.1649, 0.1654, 0.6004], ["C", 0.3356, 0.4982, 0.6005], ["C", 0.4998, 0.829, 0.6001], ["C", 0.5007, 0.331, 0.5997], ["C", 0.6677, 0.663, 0.6001], ["C", 0.826, 0.9956, 0.6026], ["C", 0.6657, 0.1656, 0.6011], ["C", 0.836, 0.4985, 0.6027], ["C", 0.9977, 0.837, 0.6008], ["C", 0.9992, 0.3298, 0.6009], ["Si", 0.167, 0.6673, 0.5583], ["Si", 0.3335, 0.0003, 0.5586], ["Si", 0.1661, 0.1662, 0.5582], ["Si", 0.334, 0.4995, 0.5582], ["Si", 0.5003, 0.8324, 0.5582], ["Si", 0.5003, 0.3328, 0.558], ["Si", 0.6667, 0.6661, 0.5581], ["Si", 0.8313, 0.9987, 0.5591], ["Si", 0.6667, 0.1667, 0.5587], ["Si", 0.8338, 0.4993, 0.559], ["Si", 0.9993, 0.8345, 0.5584], ["Si", 0.9994, 0.3323, 0.5585], ["C", 0.1667, 0.5, 0.5443], ["C", 0.3333, 0.8333, 0.5443], ["C", 0.1667, 1.0, 0.5443], ["C", 0.3333, 0.3333, 0.5443], ["C", 0.5, 0.6667, 0.5443], ["C", 0.5, 0.1667, 0.5443], ["C", 0.6667, 0.5, 0.5443], ["C", 0.8333, 0.8333, 0.5443], ["C", 0.6667, 1.0, 0.5443], ["C", 0.8333, 0.3333, 0.5443], ["C", 0.0, 0.6667, 0.5443], ["C", 0.0, 0.1667, 0.5443], ["Si", 0.1667, 0.5, 0.5018], ["Si", 0.3333, 0.8333, 0.5018], ["Si", 0.1667, 1.0, 0.5018], ["Si", 0.3333, 0.3333, 0.5018], ["Si", 0.5, 0.6667, 0.5018], ["Si", 0.5, 0.1667, 0.5018], ["Si", 0.6667, 0.5, 0.5018], ["Si", 0.8333, 0.8333, 0.5018], ["Si", 0.6667, 1.0, 0.5018], ["Si", 0.8333, 0.3333, 0.5018], ["Si", 0.0, 0.6667, 0.5018], ["Si", 0.0, 0.1667, 0.5018], ["C", 0.1667, 0.6667, 0.4877], ["C", 0.3333, 0.0, 0.4877], ["C", 0.1667, 0.1667, 0.4877], ["C", 0.3333, 0.5, 0.4877], ["C", 0.5, 0.8333, 0.4877], ["C", 0.5, 0.3333, 0.4877], ["C", 0.6667, 0.6667, 0.4877], ["C", 0.8333, 0.0, 0.4877], ["C", 0.6667, 0.1667, 0.4877], ["C", 0.8333, 0.5, 0.4877], ["C", 0.0, 0.8333, 0.4877], ["C", 0.0, 0.3333, 0.4877], ["Si", 0.1667, 0.6667, 0.4453], ["Si", 0.3333, 0.0, 0.4453], ["Si", 0.1667, 0.1667, 0.4453], ["Si", 0.3333, 0.5, 0.4453], ["Si", 0.5, 0.8333, 0.4453], ["Si", 0.5, 0.3333, 0.4453], ["Si", 0.6667, 0.6667, 0.4453], ["Si", 0.8333, 0.0, 0.4453], ["Si", 0.6667, 0.1667, 0.4453], ["Si", 0.8333, 0.5, 0.4453], ["Si", 0.0, 0.8333, 0.4453], ["Si", 0.0, 0.3333, 0.4453], ["C", 1.0, 0.5, 0.4313], ["C", 0.1667, 0.8333, 0.4313], ["C", 0.0, 0.0, 0.4313], ["C", 0.1667, 0.3333, 0.4313], ["C", 0.3333, 0.6667, 0.4313], ["C", 0.3333, 0.1667, 0.4313], ["C", 0.5, 0.5, 0.4313], ["C", 0.6667, 0.8333, 0.4313], ["C", 0.5, 1.0, 0.4313], ["C", 0.6667, 0.3333, 0.4313], ["C", 0.8333, 0.6667, 0.4313], ["C", 0.8333, 0.1667, 0.4313], ["Si", 1.0, 0.5, 0.3888], ["Si", 0.1667, 0.8333, 0.3888], ["Si", 0.0, 0.0, 0.3888], ["Si", 0.1667, 0.3333, 0.3888], ["Si", 0.3333, 0.6667, 0.3888], ["Si", 0.3333, 0.1667, 0.3888], ["Si", 0.5, 0.5, 0.3888], ["Si", 0.6667, 0.8333, 0.3888], ["Si", 0.5, 1.0, 0.3888], ["Si", 0.6667, 0.3333, 0.3888], ["Si", 0.8333, 0.6667, 0.3888], ["Si", 0.8333, 0.1667, 0.3888], ["C", 0.1667, 0.6667, 0.3747], ["C", 0.3333, 0.0, 0.3747], ["C", 0.1667, 0.1667, 0.3747], ["C", 0.3333, 0.5, 0.3747], ["C", 0.5, 0.8333, 0.3747], ["C", 0.5, 0.3333, 0.3747], ["C", 0.6667, 0.6667, 0.3747], ["C", 0.8333, 0.0, 0.3747], ["C", 0.6667, 0.1667, 0.3747], ["C", 0.8333, 0.5, 0.3747], ["C", 0.0, 0.8333, 0.3747], ["C", 0.0, 0.3333, 0.3747], ["H", 0.1667, 0.6667, 0.3507], ["H", 0.3333, 0.0, 0.3507], ["H", 0.1667, 0.1667, 0.3507], ["H", 0.3333, 0.5, 0.3507], ["H", 0.5, 0.8333, 0.3507], ["H", 0.5, 0.3333, 0.3507], ["H", 0.6667, 0.6667, 0.3507], ["H", 0.8333, 0.0, 0.3507], ["H", 0.6667, 0.1667, 0.3507], ["H", 0.8333, 0.5, 0.3507], ["H", 0.0, 0.8333, 0.3507], ["H", 0.0, 0.3333, 0.3507], ["Si", 0.9984, 0.5015, 0.9995], ["Si", 0.1672, 0.8354, 0.9983], ["Si", 0.9995, 0.0036, 0.999], ["Si", 0.1706, 0.335, 0.9996], ["Si", 0.3326, 0.6689, 0.0005], ["Si", 0.3354, 0.1688, 0.0003], ["Si", 0.4991, 0.5012, 0.0011], ["Si", 0.663, 0.8382, 0.0002], ["Si", 0.5009, 0.0058, 0.0015], ["Si", 0.6658, 0.3343, 0.9996], ["Si", 0.8304, 0.6626, 0.0001], ["Si", 0.8329, 0.1658, 0.9998], ["C", 0.1657, 0.6678, 0.0134], ["C", 0.3322, 0.0009, 0.0143], ["C", 0.1671, 0.1669, 0.0139], ["C", 0.3341, 0.5027, 0.0145], ["C", 0.4979, 0.8362, 0.0147], ["C", 0.5005, 0.336, 0.0146], ["C", 0.6665, 0.6703, 0.0131], ["C", 0.8325, 0.0001, 0.014], ["C", 0.67, 0.1704, 0.0146], ["C", 0.8324, 0.4993, 0.0145], ["C", 0.998, 0.8337, 0.0122], ["C", 0.0009, 0.334, 0.0124], ["Si", 0.1666, 0.6671, 0.056], ["Si", 0.3327, 0.9997, 0.0564], ["Si", 0.1668, 0.1664, 0.0562], ["Si", 0.3333, 0.5001, 0.0566], ["Si", 0.4993, 0.8338, 0.0567], ["Si", 0.5, 0.3336, 0.0566], ["Si", 0.6668, 0.6675, 0.0563], ["Si", 0.8331, 0.9998, 0.0564], ["Si", 0.6678, 0.1677, 0.0566], ["Si", 0.833, 0.4994, 0.0565], ["Si", 0.9997, 0.8334, 0.0556], ["Si", 0.9999, 0.3332, 0.0558], ["C", 0.1667, 0.5, 0.0705], ["C", 0.3333, 0.8333, 0.0705], ["C", 0.1667, 1.0, 0.0705], ["C", 0.3333, 0.3333, 0.0705], ["C", 0.5, 0.6667, 0.0705], ["C", 0.5, 0.1667, 0.0705], ["C", 0.6667, 0.5, 0.0705], ["C", 0.8333, 0.8333, 0.0705], ["C", 0.6667, 1.0, 0.0705], ["C", 0.8333, 0.3333, 0.0705], ["C", 0.0, 0.6667, 0.0705], ["C", 0.0, 0.1667, 0.0705], ["Si", 0.1667, 0.5, 0.113], ["Si", 0.3333, 0.8333, 0.113], ["Si", 0.1667, 1.0, 0.113], ["Si", 0.3333, 0.3333, 0.113], ["Si", 0.5, 0.6667, 0.113], ["Si", 0.5, 0.1667, 0.113], ["Si", 0.6667, 0.5, 0.113], ["Si", 0.8333, 0.8333, 0.113], ["Si", 0.6667, 1.0, 0.113], ["Si", 0.8333, 0.3333, 0.113], ["Si", 0.0, 0.6667, 0.113], ["Si", 0.0, 0.1667, 0.113], ["C", 0.1667, 0.6667, 0.1271], ["C", 0.3333, 0.0, 0.1271], ["C", 0.1667, 0.1667, 0.1271], ["C", 0.3333, 0.5, 0.1271], ["C", 0.5, 0.8333, 0.1271], ["C", 0.5, 0.3333, 0.1271], ["C", 0.6667, 0.6667, 0.1271], ["C", 0.8333, 0.0, 0.1271], ["C", 0.6667, 0.1667, 0.1271], ["C", 0.8333, 0.5, 0.1271], ["C", 0.0, 0.8333, 0.1271], ["C", 0.0, 0.3333, 0.1271], ["Si", 0.1667, 0.6667, 0.1695], ["Si", 0.3333, 0.0, 0.1695], ["Si", 0.1667, 0.1667, 0.1695], ["Si", 0.3333, 0.5, 0.1695], ["Si", 0.5, 0.8333, 0.1695], ["Si", 0.5, 0.3333, 0.1695], ["Si", 0.6667, 0.6667, 0.1695], ["Si", 0.8333, 0.0, 0.1695], ["Si", 0.6667, 0.1667, 0.1695], ["Si", 0.8333, 0.5, 0.1695], ["Si", 0.0, 0.8333, 0.1695], ["Si", 0.0, 0.3333, 0.1695], ["C", 1.0, 0.5, 0.1835], ["C", 0.1667, 0.8333, 0.1835], ["C", 0.0, 0.0, 0.1835], ["C", 0.1667, 0.3333, 0.1835], ["C", 0.3333, 0.6667, 0.1835], ["C", 0.3333, 0.1667, 0.1835], ["C", 0.5, 0.5, 0.1835], ["C", 0.6667, 0.8333, 0.1835], ["C", 0.5, 1.0, 0.1835], ["C", 0.6667, 0.3333, 0.1835], ["C", 0.8333, 0.6667, 0.1835], ["C", 0.8333, 0.1667, 0.1835], ["Si", 1.0, 0.5, 0.2259], ["Si", 0.1667, 0.8333, 0.2259], ["Si", 0.0, 0.0, 0.2259], ["Si", 0.1667, 0.3333, 0.2259], ["Si", 0.3333, 0.6667, 0.2259], ["Si", 0.3333, 0.1667, 0.2259], ["Si", 0.5, 0.5, 0.2259], ["Si", 0.6667, 0.8333, 0.2259], ["Si", 0.5, 1.0, 0.2259], ["Si", 0.6667, 0.3333, 0.2259], ["Si", 0.8333, 0.6667, 0.2259], ["Si", 0.8333, 0.1667, 0.2259], ["C", 0.1667, 0.6667, 0.2401], ["C", 0.3333, 0.0, 0.2401], ["C", 0.1667, 0.1667, 0.2401], ["C", 0.3333, 0.5, 0.2401], ["C", 0.5, 0.8333, 0.2401], ["C", 0.5, 0.3333, 0.2401], ["C", 0.6667, 0.6667, 0.2401], ["C", 0.8333, 0.0, 0.2401], ["C", 0.6667, 0.1667, 0.2401], ["C", 0.8333, 0.5, 0.2401], ["C", 0.0, 0.8333, 0.2401], ["C", 0.0, 0.3333, 0.2401], ["H", 0.1667, 0.6667, 0.2641], ["H", 0.3333, 0.0, 0.2641], ["H", 0.1667, 0.1667, 0.2641], ["H", 0.3333, 0.5, 0.2641], ["H", 0.5, 0.8333, 0.2641], ["H", 0.5, 0.3333, 0.2641], ["H", 0.6667, 0.6667, 0.2641], ["H", 0.8333, 0.0, 0.2641], ["H", 0.6667, 0.1667, 0.2641], ["H", 0.8333, 0.5, 0.2641], ["H", 0.0, 0.8333, 0.2641], ["H", 0.0, 0.3333, 0.2641], ["O", 0.4411, 0.0796, 0.7421], ["Be", 0.9522, 0.3077, 0.8302], ["Be", 0.3342, 0.4075, 0.9469], ["Be", 0.4787, 0.706, 0.6693], ["O", 0.1794, 0.3381, 0.6517], ["O", 0.8777, 0.0459, 0.7058], ["O", 0.63, 0.0118, 0.9162], ["O", 0.5388, 0.5229, 0.7478], ["Be", 0.18, 0.1881, 0.6639], ["Be", 0.6611, 0.5604, 0.8504], ["Ca", 0.0779, 0.8802, 0.8544], ["Be", 0.0448, 0.7448, 0.7233], ["O", 0.9463, 0.7856, 0.7842], ["Be", 0.3165, 0.6125, 0.7192], ["O", 1.0, 0.022, 0.9622], ["Be", 0.9793, 0.1632, 0.7885], ["O", 0.3695, 0.7814, 0.7393], ["Ca", 0.4833, 0.2274, 0.8224], ["O", 0.638, 0.2047, 0.7879], ["O", 0.975, 0.4493, 0.8169], ["O", 0.42, 0.4012, 0.7961], ["Be", 0.5709, 0.1058, 0.7595], ["Be", 0.6554, 0.023, 0.9507], ["Be", 0.4917, 0.7325, 0.9489], ["Be", 0.2689, 0.7347, 0.866], ["Be", 0.9414, 0.1099, 0.9447], ["O", 0.1601, 0.1473, 0.6981], ["O", 0.3376, 0.919, 0.6951], ["O", 0.609, 0.1497, 0.6954], ["Be", 0.5062, 0.1824, 0.9507], ["Be", 0.5576, 0.0888, 0.9016], ["Be", 0.7048, 0.1004, 0.7933], ["O", 0.1681, 0.8397, 0.9619], ["Be", 0.6713, 0.6344, 0.6655], ["Be", 0.3041, 0.2233, 0.7159], ["Ca", 0.1699, 0.6801, 0.9288], ["Be", 0.168, 0.4429, 0.8655], ["O", 0.3033, 0.1029, 0.8597], ["Be", 0.373, 0.4311, 0.7586], ["Be", 0.5298, 0.8533, 0.7524], ["Be", 0.862, 0.6911, 0.9094], ["O", 0.8352, 0.6796, 0.6518], ["O", 0.6396, 0.8479, 0.963], ["Be", 0.8775, 0.0798, 0.6716], ["O", 0.6278, 0.9752, 0.819], ["O", 0.7274, 0.8456, 0.8914], ["Be", 0.4166, 0.604, 0.8485], ["Be", 0.1159, 0.609, 0.8182], ["O", 0.3389, 0.4208, 0.9132], ["Be", 0.5406, 0.2075, 0.7184], ["Be", 0.3059, 0.6617, 0.7674], ["Be", 0.4923, 0.3256, 0.6656], ["O", 0.3324, 0.1981, 0.6505], ["Be", 0.204, 0.1807, 0.7755], ["Be", 0.4854, 0.0163, 0.6807], ["O", 0.6333, 0.7737, 0.6527], ["Be", 0.5858, 0.4421, 0.7231], ["O", 0.9006, 0.3979, 0.7579], ["O", 0.0069, 0.3208, 0.8638], ["O", 0.6592, 0.8042, 0.7439], ["O", 0.3337, 0.6466, 0.6507], ["Be", 0.354, 0.5645, 0.9043], ["O", 0.8689, 0.1741, 0.8082], ["O", 0.6775, 0.6103, 0.7012], ["Be", 0.2103, 0.8118, 0.6783], ["O", 0.644, 0.3198, 0.6525], ["O", 0.8237, 0.1385, 0.9623], ["Ca", 0.0778, 0.3124, 0.7288], ["O", 0.6611, 0.6767, 0.8002], ["O", 0.1903, 0.3393, 0.9636], ["O", 0.1396, 0.2652, 0.7941], ["O", 0.1618, 0.6229, 0.7852], ["O", 0.3546, 0.1723, 0.9638], ["O", 0.0648, 0.6852, 0.6922], ["Be", 0.0234, 0.5184, 0.6859], ["O", 0.9272, 0.0436, 0.7643], ["Be", 0.3658, 0.0139, 0.8734], ["O", 0.9202, 0.584, 0.9127], ["O", 0.2775, 0.2663, 0.7468], ["O", 0.4999, 0.5075, 0.9629], ["O", 0.1689, 0.5086, 0.6985], ["O", 0.8698, 0.3955, 0.6965], ["Be", 0.3282, 0.9115, 0.7309], ["O", 0.4997, 0.971, 0.6497], ["O", 0.4634, 0.3063, 0.702], ["O", 0.522, 0.033, 0.965], ["Be", 0.0101, 0.4815, 0.7821], ["O", 0.8235, 0.1677, 0.6536], ["O", 0.5407, 0.5921, 0.864], ["O", 0.2775, 0.8617, 0.888], ["O", 0.483, 0.1627, 0.9159], ["O", 0.959, 0.84, 0.7005], ["O", 0.1513, 0.0277, 0.7874], ["Be", 0.8355, 0.4339, 0.728], ["O", 0.046, 0.4998, 0.6507], ["Be", 0.8502, 0.6337, 0.7705], ["Ca", 0.1808, 0.0091, 0.9313], ["O", 0.6642, 0.3549, 0.7358], ["Be", 0.9176, 0.1724, 0.8817], ["Be", 0.8831, 0.9356, 0.901], ["Be", 0.7291, 0.3594, 0.7708], ["Be", 0.6536, 0.5641, 0.9464], ["Be", 0.8788, 0.537, 0.9461], ["O", 0.3432, 0.6729, 0.9634], ["Ca", 0.4617, 0.3324, 0.8887], ["Be", 0.1105, 0.8839, 0.7716], ["O", 0.4913, 0.711, 0.9143], ["Ca", 0.882, 0.5093, 0.8609], ["O", 0.7906, 0.0776, 0.861], ["O", 0.4604, 0.6547, 0.7013], ["O", 0.2345, 0.5775, 0.887], ["Be", 0.7892, 0.9834, 0.7413], ["O", 0.6316, 0.4041, 0.8528], ["Be", 0.4938, 0.821, 0.8168], ["O", 0.8858, 0.6261, 0.736], ["O", 0.9499, 0.1031, 0.9095], ["O", 0.6529, 0.3289, 0.9629], ["Be", 0.8291, 0.6999, 0.7138], ["O", 0.4094, 0.7468, 0.845], ["Be", 0.5783, 0.6567, 0.7224], ["Be", 0.6213, 0.6795, 0.8938], ["Be", 0.0034, 0.0054, 0.7006], ["O", 0.97, 0.8559, 0.9024], ["O", 0.2746, 0.4582, 0.84], ["O", 0.165, 0.8524, 0.7433], ["O", 0.5334, 0.0721, 0.8664], ["O", 0.1278, 0.6942, 0.8455], ["Be", 0.2782, 0.3798, 0.8115], ["Be", 0.6378, 0.0362, 0.8519], ["O", 0.0009, 0.046, 0.6526], ["O", 0.5306, 0.4902, 0.6511], ["Be", 0.9692, 0.9487, 0.789], ["O", 0.9893, 0.5112, 0.963], ["Be", 0.1923, 0.4928, 0.6642], ["O", 0.6582, 0.0224, 0.7583], ["Be", 0.5918, 0.5149, 0.7859], ["Be", 0.6047, 0.7341, 0.7765], ["Be", 0.8076, 0.7607, 0.8186], ["O", 0.7301, 0.4933, 0.7854], ["Be", 0.7379, 0.2697, 0.6774], ["O", 0.8057, 0.6259, 0.9631], ["Be", 0.9868, 0.7613, 0.6708], ["Be", 0.6143, 0.8722, 0.9047], ["O", 0.1387, 0.8396, 0.6504], ["O", 0.4721, 0.7539, 0.785], ["Be", 0.8095, 0.022, 0.8294], ["O", 0.6859, 0.6017, 0.9132], ["O", 0.8246, 0.6799, 0.846], ["O", 0.2892, 0.5178, 0.7506], ["O", 0.8876, 0.936, 0.8204]]}, "definitions": "The barrier for holes is the channel's valence edge less the insulator's, and that for electrons is the insulator's conduction edge less the channel's. By our own rule, the glass's valence edge passes over one filled level for every 20 anions, which in oxides usually puts it 0.2 to 0.7 eV under the highest, and with nitrogen can put it further. Its conduction edge passes over up to as many empty levels that are spread over fewer than ten atoms.", "run_times": ["r²SCAN and HSE06 on the channel's crystal (8 atoms): 8 s on 16 vCPUs (Intel Xeon).", "melt, quench and vibrations of the glass with PET-MAD, 6 runs (146 atoms): 3,150 to 4,422 s each on 4 vCPUs (AMD EPYC).", "r²SCAN relaxation of the glass in the DFT code, 6 runs (146 atoms): 110 to 325 s each on 16 vCPUs (Intel Xeon).", "levels of the glass in the DFT code, once with HSE06 and twice with dielectric-dependent PBE0, 6 runs (146 atoms): 280 to 797 s each on 16 vCPUs (Intel Xeon).", "melt and quench of the insulator on the channel with PET-MAD, 10 runs (318 atoms): 688 to 2,479 s each on 16 vCPUs (AMD EPYC, Intel Xeon).", "r²SCAN relaxation of the stack in the DFT code, 10 runs (414 atoms): 169 to 435 s each on 16 vCPUs (Intel Xeon)."]}